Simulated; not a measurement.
{"formula": "VMoO5", "space_group": "P-1", "property": "band gap and magnetic moments under pressure", "method": {"name": "r²SCAN+U (U = 1 eV on V and 2.7 eV on Mo), from cells of slightly less and more volume with the shape and atoms relaxed, at 0 K", "program": "dft", "known_error": "In our tests of r²SCAN on nine mostly stiff crystals without moments, the gap's dE/d ln V was on average 1.0 eV from the measured one and its dE/dP 7 meV per GPa, though a soft crystal's error per GPa can be many times that, and those tests say nothing of a magnet's slopes."}, "notes": ["The remaining notes are on the crystal's structure and ground state.", "r²SCAN+U can choose the wrong magnetic order, or give one to a crystal that really has none.", "A U can give moments to a compound with one d electron that really has none, as it does the metal SrVO₃, and VO₂, whose ions really pair.", "With a U, an order of the d orbitals can distort a crystal far more than it really does."], "caution": "Some of these results are doubtful; see the notes after them.", "structure": {"cell": {"a": 12.924, "b": 12.955, "c": 13.082, "alpha": 69.27, "beta": 69.09, "gamma": 64.13}, "sites": [["V", "2i", 0.0988, 0.2428, 0.0506], ["V", "2i", 0.1161, 0.4762, 0.5563], ["V", "2i", 0.1266, 0.768, 0.4462], ["V", "2i", 0.1469, 0.9975, 0.9507], ["V", "2i", 0.3583, 0.489, 0.0491], ["V", "2i", 0.3685, 0.7257, 0.5491], ["V", "2i", 0.3804, 0.0166, 0.4527], ["V", "2i", 0.3926, 0.2511, 0.9472], ["Mo", "2i", 0.0422, 0.5079, 0.1519], ["Mo", "2i", 0.1203, 0.0826, 0.3442], ["Mo", "2i", 0.1316, 0.1653, 0.6583], ["Mo", "2i", 0.2137, 0.7397, 0.8438], ["Mo", "2i", 0.2917, 0.7545, 0.1567], ["Mo", "2i", 0.3675, 0.3365, 0.3449], ["Mo", "2i", 0.3798, 0.4158, 0.6565], ["Mo", "2i", 0.4601, 0.992, 0.8429], ["O", "1a", 0, 0, 0], ["O", "1e", 0.5, 0.5, 0], ["O", "1f", 0.5, 0, 0.5], ["O", "1g", 0, 0.5, 0.5], ["O", "2i", 0.0084, 0.1735, 0.6231], ["O", "2i", 0.0081, 0.5166, 0.7003], ["O", "2i", 0.0147, 0.8382, 0.5739], ["O", "2i", 0.0514, 0.3899, 0.1086], ["O", "2i", 0.0573, 0.3593, 0.9118], ["O", "2i", 0.0725, 0.7306, 0.8822], ["O", "2i", 0.1179, 0.1072, 0.8035], ["O", "2i", 0.1222, 0.6326, 0.5043], ["O", "2i", 0.1252, 0.9393, 0.3665], ["O", "2i", 0.1267, 0.1262, 0.0048], ["O", "2i", 0.1309, 0.1535, 0.1998], ["O", "2i", 0.1354, 0.308, 0.6235], ["O", "2i", 0.1834, 0.5178, 0.1119], ["O", "2i", 0.1946, 0.8861, 0.0897], ["O", "2i", 0.2012, 0.8622, 0.883], ["O", "2i", 0.2376, 0.7311, 0.3049], ["O", "2i", 0.2401, 0.0753, 0.3844], ["O", "2i", 0.2404, 0.4308, 0.4198], ["O", "2i", 0.2515, 0.4307, 0.626], ["O", "2i", 0.2546, 0.2526, 0.998], ["O", "2i", 0.2568, 0.7529, 0.4975], ["O", "2i", 0.2638, 0.0737, 0.5843], ["O", "2i", 0.269, 0.7581, 0.6968], ["O", "2i", 0.3025, 0.6356, 0.1142], ["O", "2i", 0.3101, 0.6103, 0.9133], ["O", "2i", 0.3183, 0.984, 0.8839], ["O", "2i", 0.3581, 0.1965, 0.3831], ["O", "2i", 0.3671, 0.3634, 0.803], ["O", "2i", 0.3776, 0.8807, 0.5], ["O", "2i", 0.3798, 0.3763, 0.0015], ["O", "2i", 0.3811, 0.3963, 0.1973], ["O", "2i", 0.3942, 0.5548, 0.6125], ["O", "2i", 0.4325, 0.7651, 0.1182], ["O", "2i", 0.447, 0.135, 0.0819], ["O", "2i", 0.4488, 0.1184, 0.874], ["O", "2i", 0.4814, 0.9978, 0.3035], ["O", "2i", 0.493, 0.3227, 0.3796], ["O", "2i", 0.4953, 0.6846, 0.4144]], "relaxed_in": "r²SCAN+U (U = 1 eV on V and 2.7 eV on Mo)", "starting_structure": "a calculated one from the Alexandria database"}, "values": {"gap_slope_with_pressure_meV_per_GPa": null, "gap_slope_with_log_volume_eV": null, "least_direct_gap_slope_with_log_volume_eV": null, "log_moment_slope_with_log_volume": null, "hydrostatic_bulk_modulus_GPa": null}, "ground_state": {"method": "r²SCAN+U", "program": "dft", "energy_above_hull_meV_per_atom": 33, "band_gap_eV": 0.63, "magnetic_order": "ferrimagnetic", "kind_of_order_is_decided_in_this_method": false}, "notes_on_the_results": {"notes": ["Under pressure the structure rearranges, with atoms moving by up to 0.24 Å, so the numbers that follow may be far off, and don't count as results. With 2% less and more volume (steps of 0.02 in ln V), and the shape and atoms relaxed, in the same magnetic order, the pressure changes by +1.06 and −1.59 GPa, which is a bulk modulus of 66.4 GPa. Each 1% of volume changes a by 0.26%, b by 0.35% and c by 0.30%, and the angles too. The r²SCAN+U gap changes by +3 meV when squeezed and by +17 meV when stretched. Those make no single slope. The squeezed side alone gives a dE/d ln V of −0.16 eV and the stretched side 0.83, and neither counts as a result. The least direct gap changes by −19 meV when squeezed and by +26 meV when stretched, so its dE/d ln V is 1.12 eV and its dE/dP is −16.9 meV per GPa. The integral of the spin density's size, which is 0.20 μB per atom, changes by −0.50% when squeezed and by +0.62% when stretched, so d ln m/d ln V is 0.28.", "Its elastic constants didn't settle whether the structure is mechanically stable, and these results are for it with its symmetry kept.", "The remaining notes are on the crystal's structure and ground state.", "The crystal's relaxation began in space group Pnma with 28 atoms in the primitive cell, and didn't keep that symmetry.", "The crystal lies 33 meV per atom above another structure of this formula, one from our own calculations in space group P4/n.", "Another structure of this formula, one from the Materials Project in space group P4/n, lies 14 meV per atom below the crystal.", "The magnetic order is undecided, since the lowest states are too close to rank with confidence. Its opposed V moments are equal, as in an antiferromagnet, and it counts as ferrimagnetic only because no symmetry relates their sites."]}, "run_times": {"this_property": ["r²SCAN+U relaxation in a fixed cell, 11 runs (112 atoms, 3×3×3 k-mesh, spin-polarised): from 15 min (4 steps) to 33 min (7 steps) on 16 vCPUs, summing to 4.7 h.", "r²SCAN+U single point with band energies, 3 runs (112 atoms, 3×3×3 k-mesh, spin-polarised): from 7.4 min (bands at 33 k-points) to 9.1 min (bands at 34 k-points) on 16 vCPUs (AMD EPYC), summing to 25 min.", "Together these used 81 vCPU-hours."]}}